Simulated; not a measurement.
{"formula": "Ag2TeSe4", "space_group": "Pbam", "property": "Bader charges", "method": {"name": "r²SCAN+rVV10, with Bader's analysis of the density", "program": "our DFT code", "known_error": "In our tests on over 100 crystals, our DFT code's and VASP's mean charges of an element differed by 0.01 e in the median, and by about 0.3 e at most, in perchlorates, where our DFT code's match a calculation with all the electrons."}, "notes": ["Sites are numbered by element in the order of the structure's list, and are given only where an element's atoms differ by 0.05 e or more.", "A Bader charge is not an oxidation state: in a salt it's usually smaller, and in an alloy it also counts how the atoms share the space.", "Our own script averages the atoms' charges, and gives any maximum of the density on a bond between two like atoms of a non-metal or metalloid to those atoms.", "Electrons between the atoms, as in an electride, count as an atom's unless the density has a maximum there.", "The values leave out spin–orbit coupling."], "structure": {"cell": {"a": 5.932, "b": 14.617, "c": 3.969}, "sites": [["Ag", "4g", 0.0611, 0.2723, 0], ["Te", "2b", 0, 0, 0.5], ["Se", "4g", 0.1432, 0.5531, 0], ["Se", "4h", 0.1504, 0.8239, 0.5]], "relaxed_in": "r²SCAN+rVV10", "starting_structure": "a calculated one from the Alexandria database"}, "values": {"mean_charges_e": {"Ag": 0.37, "Te": 0.65, "Se": -0.35}, "charges_of_unlike_sites_e": {"Se1": -0.16, "Se2": -0.53}, "mean_basin_volumes_Å3": {"Ag": 19.3, "Te": 25.8, "Se": 26.9}}, "ground_state": {"method": "r²SCAN+rVV10", "program": "our DFT code", "energy_above_hull_meV_per_atom": 89, "magnetic_order": "none"}, "run_times": {"this_property": ["Our DFT code, r²SCAN+rVV10 single point with Bader charges (14 atoms, 294 k-points): 37 s on 16 vCPUs (Intel Xeon)."]}}